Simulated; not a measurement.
{"formula": "ZrTa2C", "space_group": "Cmmm", "property": "surface energy and work function", "of": {"face": "(0 1 0)", "termination": "Ta, with ZrC at 1.49 Å beneath it as cut"}, "method": {"name": "r²SCAN on a slab", "program": "dft", "known_error": "In our r²SCAN tests, work functions were 0.2 eV too low on average and up to 0.7 (37 faces of 16 crystals), and five elements' mean surface energies within 21% of measurement; compounds' are untested."}, "notes": ["The surface stress is rough: in our test on one face of a metal, it went from 0.8 to 1.9 N/m with the mesh and the thickness.", "The cut breaks 26.8 Zr–Ta (3.26 Å) and 13.4 Ta–Ta (2.79 Å) bonds per nm², for the two new faces together.", "The slab is bare and stoichiometric. A learned potential (PET-OMat) chose its cut and starting positions, from which r²SCAN relaxed it. A reconstruction may have been missed, and no other thickness was tried.", "The values leave out spin–orbit coupling."], "structure": {"cell": {"a": 4.834, "b": 8.729, "c": 3.083}, "sites": [["Zr", "2a", 0, 0, 0], ["Ta", "4j", 0, 0.3296, 0.5], ["C", "2b", 0.5, 0, 0]], "relaxed_in": "r²SCAN", "starting_structure": "a calculated one from the Alexandria database", "slab": {"atoms": 16, "thickness_A": 17.5, "surface_cell": {"a": 3.08, "b": 4.83, "gamma": 90.0}}}, "values": {"surface_energy_J_per_m2": 3.19, "work_function_eV": 3.87, "tensile_surface_stress_averaged_over_directions_N_per_m": 1.7, "outer_atoms_move_out_from_slab_middle_A": {"Ta": -0.1}}, "ground_state": {"method": "r²SCAN", "program": "dft", "energy_above_hull_meV_per_atom": 67, "magnetic_order": "none"}, "run_times": {"this_property": ["The learned potential PET-OMat, first guess at the structure, which DFT may not use (4 atoms): 7 s on 4 vCPUs (AMD EPYC).", "The learned potential PET-OMat, screening and relaxations of candidate slabs, 3 runs (at most 112 atoms): from 28 s (1 face) to 2.1 min (13 faces) on 16 vCPUs (AMD EPYC), summing to 3.1 min.", "r²SCAN relaxation in a fixed cell (28 atoms, 60 k-points, cell with vacuum, 5 steps): 25 s on 16 vCPUs (AMD EPYC).", "r²SCAN relaxation in a fixed cell (16 atoms, 96 k-points, cell with vacuum, 6 steps): 5 s on one H100 GPU.", "r²SCAN single point, 4 runs: from 32 s (4 atoms, 3,402 k-points) to 2.0 min (28 atoms, 126 k-points, cell with vacuum) on 4 vCPUs, summing to 4.1 min.", "r²SCAN relaxation in a fixed cell, 2 runs (cell with vacuum): 33 s (16 atoms, 96 k-points, 5 steps) and 97 s (32 atoms, 48 k-points, 6 steps) on 16 vCPUs (Intel Xeon).", "r²SCAN single point (16 atoms, 216 k-points, cell with vacuum): 48 s on 16 vCPUs (Intel Xeon).", "r²SCAN single point, 3 runs: from 69 s (4 atoms, 3,240 k-points) to 3.9 min (32 atoms, 108 k-points, cell with vacuum) on 4 vCPUs (Intel Xeon), summing to 6.3 min.", "Together these used 2.4 vCPU-hours and 5 s of an H100.", "These runs were for 4 cuts of its faces together."]}}